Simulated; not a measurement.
{"formula": "Ca4Cu5Si3", "space_group": "Cm", "property": "relaxed structure and formation energy", "method": {"name": "r²SCAN", "program": "dft", "known_error": "On alloys and other crystals with few anions or none in our tests, it missed measured formation enthalpies by 0.05 eV per atom and volumes by 1.5% on average. Its competing phases and elements may have used any of our builds. Put on one zero, their energies agreed within 0.13 meV per atom in nine of ten, but about one magnetic run in fifty ended in another state."}, "notes": ["The hull is built from a list of measured and predicted phases of these elements, in the same method. Most of those were relaxed by a learned potential and then loosely by DFT, which in a few left the potential's cell as it was.", "In our tests the cohesive energies of 22 transition metals missed by 0.4 eV per atom on average, and a compound carries its elements' errors in proportion.", "The states at the Fermi level are averaged over about 0.1 eV.", "A label such as Ca1 counts that element's sites, in the structure's order.", "The formation energy is relative to fcc Ca, fcc Cu and diamond Si.", "Our list of phases has no other structure of this formula, so none was compared."], "structure": {"cell": {"a": 10.192, "b": 4.283, "c": 10.048, "beta": 92.29}, "sites": [["Ca", "2a", 0, 0, 0], ["Ca", "2a", 0.1965, 0, 0.2904], ["Ca", "2a", 0.4952, 0, 0.4916], ["Ca", "2a", 0.6947, 0, 0.7949], ["Cu", "2a", 0.199, 0, 0.5854], ["Cu", "2a", 0.4045, 0, 0.7919], ["Cu", "2a", 0.4739, 0, 0.1869], ["Cu", "2a", 0.7213, 0, 0.0877], ["Cu", "2a", 0.8981, 0, 0.2921], ["Si", "2a", 0.2954, 0, 1.0076], ["Si", "2a", 0.7944, 0, 0.5146], ["Si", "2a", 0.9769, 0, 0.6947]], "relaxed_in": "r²SCAN", "before_relaxation": {"source": "a guess, made by putting other elements into a known structure and scaling its cell", "space_group": "Cm", "cell": {"a": 10.161, "b": 4.303, "c": 10.124, "beta": 94.69}, "sites": [["Ca", "2a", 0, 0, 0], ["Ca", "2a", 0.2004, 0, 0.2839], ["Ca", "2a", 0.4953, 0, 0.4934], ["Ca", "2a", 0.7011, 0, 0.7887], ["Cu", "2a", 0.1954, 0, 0.579], ["Cu", "2a", 0.413, 0, 0.7941], ["Cu", "2a", 0.4921, 0, 0.1928], ["Cu", "2a", 0.7161, 0, 0.0737], ["Cu", "2a", 0.9038, 0, 0.3057], ["Si", "2a", 0.2967, 0, 0.9989], ["Si", "2a", 0.7945, 0, 0.5149], ["Si", "2a", 0.9827, 0, 0.6947]]}}, "values": {"formation_energy_eV_per_atom": -0.347, "energy_above_hull_meV_per_atom": 24, "cohesive_energy_eV_per_atom": 3.83, "band_gap_eV": 0.0, "states_at_fermi_level_per_eV_per_atom": 0.29, "unenhanced_sommerfeld_coefficient_mJ_per_K2_per_mol_of_atoms": 0.67, "density_g_per_cm3": 4.26, "volume_Å3_per_atom": 18.26, "magnetic_order": "none", "dimensions_of_bonding": 3, "is_polar": true, "nearest_neighbours_Å": {"Cu–Si": 2.42, "Ca–Cu": 2.87, "Ca–Si": 2.97}, "neighbours": {"Ca1": "8 Cu at 2.87 to 3.21 Å, 4 Si (2 at 2.99, 1 at 3.01 and 1 at 3.07 Å) and 4 Ca (1 at 3.47, 2 at 3.62 and 1 at 3.66 Å)", "Ca2": "9 Cu at 2.96 to 3.26 Å, 3 Si (1 at 3.05 and 2 at 3.24 Å) and 4 Ca (1 at 3.47, 1 at 3.59 and 2 at 3.64 Å)", "Ca3": "5 Si (2 at 2.97, 2 at 2.98 and 1 at 3.05 Å), 7 Cu at 3.06 to 3.20 Å and 4 Ca (1 at 3.59, 1 at 3.60 and 2 at 3.64 Å)", "Ca4": "6 Cu at 2.94 to 3.03 Å, 6 Si at 3.03 to 3.22 Å and 4 Ca (1 at 3.60, 2 at 3.62 and 1 at 3.66 Å)", "Cu1 and Cu2": "3 Si at 2.47 to 2.55 Å, 1 Cu at 2.89 Å and 6 Ca at 2.96 to 3.20 Å", "Cu3 and Cu5": "1 Si at 2.51 Å, 3 Cu at 2.52 to 2.75 Å and 6 Ca at 2.87 to 3.26 Å", "Cu4": "2 Si at 2.42 Å (125° apart), 2 Cu at 2.68 and 2.75 Å and 6 Ca at 2.94 to 3.21 Å", "Si1": "4 Cu (2 at 2.42, 1 at 2.48 and 1 at 2.51 Å) and 6 Ca at 2.99 to 3.17 Å", "Si2 and Si3": "3 Cu at 2.47 to 2.55 Å, 1 Si at 2.54 Å and 6 Ca at 2.97 to 3.24 Å"}, "lowest_mixture_of_other_formulas": [{"formula": "Ca3Cu2Si2", "space_group": "Pbcm", "share_of_atoms": 0.5, "formation_energy_eV_per_atom": -0.43, "structure_is_by_analogy": true}, {"formula": "CaCu2Si", "space_group": "P6_3/mmc", "share_of_atoms": 0.429, "formation_energy_eV_per_atom": -0.344, "structure_is_from": "Alexandria"}, {"formula": "CaCu5", "space_group": "P6/mmm", "share_of_atoms": 0.071, "formation_energy_eV_per_atom": -0.115, "structure_is_from": "the Materials Project"}], "energy_above_that_mixture_meV_per_atom": 24}, "notes_on_the_results": {"notes": ["DFT reaches this structure both by itself and after a learned potential has taken the relaxation's first steps. No distortion of lower symmetry was looked for, except any that an order of spins or orbitals brings, so the crystal may be unstable against one.", "No lower state came from starting with parallel spins."]}, "run_times": {"relaxation_and_ground_state": ["The learned potential PET-MAD, first guess at the structure, which DFT may not use (12 atoms): 14 s on 4 vCPUs (AMD EPYC).", "r²SCAN single point, 3 runs (12 atoms): from 22 s (160 k-points, light settings) to 38 s (48 k-points, spin-polarised) on 4 vCPUs (AMD EPYC), summing to 88 s.", "r²SCAN single point, 3 runs (12 atoms): from 12 s to 13 s (both of those: 160 k-points, spin-polarised, light settings) on 16 vCPUs (AMD EPYC), summing to 37 s.", "r²SCAN relaxation, 2 runs (12 atoms): 12 s (80 k-points, 5 steps) and 23 s (180 k-points, 6 steps) on 16 vCPUs (AMD EPYC).", "r²SCAN single point with band energies (12 atoms, 192 k-points, bands at 282 k-points): 38 s on 16 vCPUs (AMD EPYC).", "Together these used 36 vCPU-minutes."]}}